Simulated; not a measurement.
{"formula": "La12Ru6In", "space_group": "Im-3", "property": "Bader charges", "method": {"name": "r²SCAN, with Bader's analysis of the density", "program": "our DFT code", "known_error": "In our tests on over 100 crystals, our DFT code's and VASP's mean charges of an element differed by 0.01 e in the median, and by about 0.3 e at most, in perchlorates, where our DFT code's match a calculation with all the electrons."}, "notes": ["A Bader charge is not an oxidation state: in a salt it's usually smaller, and in an alloy it also counts how the atoms share the space.", "Our own script averages the atoms' charges, and gives any maximum of the density on a bond between two like atoms of a non-metal or metalloid to those atoms.", "Electrons between the atoms, as in an electride, count as an atom's unless the density has a maximum there."], "structure": {"cell": {"a": 10.328}, "sites": [["La", "24g", 0, 0.1967, 0.3127], ["Ru", "12e", 0.1342, 0, 0.5], ["In", "2a", 0, 0, 0]], "relaxed_in": "r²SCAN", "starting_structure": "a calculated one from the Alexandria database"}, "values": {"mean_charges_e": {"La": 0.9, "Ru": -1.47, "In": -1.47}, "mean_basin_volumes_Å3": {"La": 28.1, "Ru": 26.5, "In": 48.4}, "electrons_outside_the_atoms_per_formula_unit": 0.52}, "ground_state": {"method": "r²SCAN", "program": "our DFT code", "energy_above_hull_meV_per_atom": 73, "magnetic_order": "none"}, "notes_on_the_results": {"notes": ["The density has maxima away from the nuclei, whose 0.52 electrons per formula unit belong to no atom."]}, "run_times": {"this_property": ["Our DFT code, r²SCAN single point with Bader charges (19 atoms, 6×6×6 k-mesh): 21 s on 16 vCPUs (Intel Xeon)."]}}